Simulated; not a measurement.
{"formula": "Ba5Mg4Ga", "space_group": "P4/mmm", "property": "relaxed structure and formation energy", "method": {"name": "r²SCAN", "program": "dft", "known_error": "On alloys and other crystals with few anions or none in our tests, it missed measured formation enthalpies by 0.05 eV per atom and volumes by 1.5% on average. Its competing phases and elements may have used any of our builds. Put on one zero, their energies agreed within 0.13 meV per atom in nine of ten, but about one magnetic run in fifty ended in another state."}, "notes": ["A learned potential took the relaxation's first steps, and DFT finished it. No distortion of lower symmetry was looked for, except any that an order of spins or orbitals brings, so the crystal may be unstable against one.", "The hull is built from a list of measured and predicted phases of these elements, in the same method. Most of those were relaxed by a learned potential and then loosely by DFT, which in a few left the potential's cell as it was.", "The states at the Fermi level are averaged over about 0.1 eV.", "A label such as Ba1 counts that element's sites, in the structure's order.", "The formation energy is relative to bcc Ba, hcp Mg and α-Ga.", "Our list of phases has no other structure of this formula, so none was compared."], "values": {"formation_energy_eV_per_atom": -0.113, "energy_above_hull_meV_per_atom": 50, "cohesive_energy_eV_per_atom": 2.1, "band_gap_eV": 0.0, "states_at_fermi_level_per_eV_per_atom": 0.75, "unenhanced_sommerfeld_coefficient_mJ_per_K2_per_mol_of_atoms": 1.77, "density_g_per_cm3": 3.54, "volume_Å3_per_atom": 40.08, "magnetic_order": "none", "dimensions_of_bonding": 3, "is_polar": false, "nearest_neighbours_Å": {"Ba–Ga": 3.56, "Ba–Mg": 3.76}, "neighbours": {"Ba1": "8 Mg at 3.76 Å and 4 Ba at 4.27 Å", "Ba2": "8 Mg (4 at 3.77 and 4 at 3.78 Å) and 4 Ba at 4.27 Å", "Ba3": "4 Ga at 3.56 Å, 5 Ba (1 at 3.79 and 4 at 4.27 Å) and 4 Mg at 3.81 Å", "Mg1": "8 Ba (4 at 3.76 and 4 at 3.78 Å)", "Mg2": "8 Ba (4 at 3.77 and 4 at 3.81 Å)", "Ga": "8 Ba at 3.56 Å [cube]"}, "lowest_mixture_of_other_formulas": [{"formula": "BaMg2", "space_group": "P6_3/mmc", "share_of_atoms": 0.45, "formation_energy_eV_per_atom": -0.097, "structure_is_from": "the Materials Project"}, {"formula": "Ba2MgGa", "space_group": "Cmcm", "share_of_atoms": 0.4, "formation_energy_eV_per_atom": -0.299, "structure_is_from": "Alexandria"}, {"formula": "Ba", "share_of_atoms": 0.15}], "energy_above_that_mixture_meV_per_atom": 50}, "structure": {"cell": {"a": 4.266, "c": 22.021}, "sites": [["Ba", "1a", 0, 0, 0], ["Ba", "2g", 0, 0, 0.2055], ["Ba", "2g", 0, 0, 0.4138], ["Mg", "2h", 0.5, 0.5, 0.1021], ["Mg", "2h", 0.5, 0.5, 0.3081], ["Ga", "1d", 0.5, 0.5, 0.5]], "relaxed_in": "r²SCAN", "before_relaxation": {"source": "a calculated one from the Alexandria database", "space_group": "P4/mmm", "cell": {"a": 4.256, "c": 22.012}, "sites": [["Ba", "1a", 0, 0, 0], ["Ba", "2g", 0, 0, 0.2046], ["Ba", "2g", 0, 0, 0.4112], ["Mg", "2h", 0.5, 0.5, 0.1019], ["Mg", "2h", 0.5, 0.5, 0.306], ["Ga", "1d", 0.5, 0.5, 0.5]]}}, "notes_on_the_results": {"notes": ["The relaxed crystal is itself among the listed phases, one from Alexandria.", "No lower state came from starting with parallel or opposed spins."]}, "run_times": {"relaxation_and_ground_state": ["The learned potential PET-MAD, first guess at the structure, which DFT may not use (10 atoms): 11 s on 4 vCPUs (AMD EPYC).", "r²SCAN single point, 8 runs (10 atoms): from 10 s (98 k-points, light settings) to 44 s (98 k-points, spin-polarised, light settings) on 4 vCPUs (AMD EPYC), summing to 3.9 min.", "r²SCAN single point, 2 runs (20 atoms, spin-polarised, light settings): 12 s (49 k-points) and 19 s (50 k-points) on 16 vCPUs (AMD EPYC).", "r²SCAN relaxation, 2 runs (10 atoms): 11 s (98 k-points, 5 steps) and 14 s (256 k-points, 4 steps) on 16 vCPUs (AMD EPYC).", "r²SCAN single point with band energies (10 atoms, 128 k-points, bands at 75 k-points): 10 s on 16 vCPUs (AMD EPYC).", "Together these used 34 vCPU-minutes."]}}